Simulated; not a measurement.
{"property": "XPS core-level shifts at a defect", "host": "SiGe, ordered as zinc blende (the real alloy is random)", "formula": "SiGe", "space_group": "F-43m", "defect": "an interstitial H", "symbol": "H_i(+1)", "charge": 1, "series": ["Core-level shifts of the host's atoms around an interstitial guest in SiGe, ordered as zinc blende (the real alloy is random)"], "method": "Every value is calculated by DFT, and not measured, in the plane-wave PAW program VASP 6.6.1. The cell has 216 sites, on a lattice from r²SCAN in our DFT code, with one mean-value k-point, a cutoff of 410 eV, a finer grid for the density than usual and the PAW files Ge_GW, H and Si_GW. The Ge that gets a hole has Ge_d_GW instead, whose d shell is in the valence, both with the hole and without, but not in the relaxation or the table of atoms. The start is the lowest state of this charge in an earlier search of many sites, shapes and spins, in r²SCAN and HSE06. Its relaxation is in the meta-GGA r²SCAN, as a closed shell. That state's bonds, charges and core levels are used to choose at most three atoms, within 5.5 Å of the defect. On that structure, r²SCAN, the screened hybrid HSE06 and the GGA PBEsol give each one's binding energy as the difference of two total energies (ΔSCF), without and with a whole core hole. Its electron leaves the cell, the valence electrons relax, and the atoms and the other core electrons are held. The hole has no spin, and there is no spin–orbit coupling. Such an energy holds a constant of the PAW file, so only its shift is given, from a reference in the same supercell. Our own code aligns each cell with the perfect one by its far atoms' core levels, and takes out the potential of a charged defect's images, as Kumagai and Oba's point charges (Phys. Rev. B 89, 195205) in the crystal's calculated static permittivity. Bader charges are from critic2, with the smooth valence density summed in the whole density's basins, so they can differ from all-electron ones. The warm-ups start from neutral atoms' density, which in a charged cell draws a harmless warning from VASP's mixer (BRMIX).", "definitions": "A positive shift is to a higher binding energy. It's that between two peaks of one sample, with one Fermi level, in the limit of few defects. A defect that moves the Fermi level also moves all the peaks together, which isn't counted. A charged defect's own potential is counted, with no screening by free carriers or by a nearby defect of the other sign. The initial-state part is from the Kohn–Sham core level in the ground state, and the screening part is the rest, which is negative where the electrons screen the hole better than at the reference. The final state is the one that an SCF with a closed shell reached, and there are no satellites, widths or intensities. Few atoms lie beside a dilute defect, so a shift doesn't show that its peak could be seen. A small v is a vacancy.", "lab_check": "This method missed its lab check, whose mark was a mean miss of 25%. On 36 shifts of a host's atom with one or two known bonds changed, r²SCAN's mean miss was 0.63 eV, or 56% of the measured shifts' mean size (59% in HSE06 and 52% in PBEsol). Of the 34 that were measured at 0.3 eV or more, it gave 33 the right sign and 1 almost no shift, but it gave the smaller shift of Si–H in silicon the wrong sign. All are lines of O, C, Si, Ge or As, so no metal's line was checked, and none was measured at a lone defect in a bulk crystal. They are of the same bond at a surface, at an interface or in a film, where its strain, screening and charge differ. Our shift was too large in 13 of the 14 where our defect was charged (mostly O–H), and too small in 15 of the 22 where it was neutral. On 6 shifts between two forms of a guest, mostly in heavily doped or implanted samples, r²SCAN's mean miss was 2.55 eV (89%), with every sign right. Most of that miss is from two shifts in SiO₂ between forms of opposite charge, which it made about 2.5 times too large.", "known_error": "In our tests in r²SCAN, a cell about twice as large moved 35 shifts at 16 charged defects by a mean 0.02 eV (1.5% of their mean size) and at most 0.08, and 12 shifts at 6 neutral ones by a mean 0.04 eV (6%) and at most 0.15, at a deep defect in silicon. A cutoff of 600 eV with harder PAW files for the light elements moved 20 shifts by a mean 0.01 eV (0.7%). Like atoms' core levels in the perfect cells differ by up to 0.04 eV, and mostly by under 0.01, so a shift of under 0.1 eV means little. Searching 61 defects again, with three times the random moves, found a lower state at 7 of their 183 stable charges (4%).", "notes": ["H has no core level.", "With one k-point, atoms that should be alike beside a deep defect in silicon can differ in their places and shifts, and the most shifted of them is the one given. This host's narrow gap probably gives it the same error.", "In our tests on a few gas molecules, the frozen core of this PAW file for Si made Si 2p shifts about 10% larger than all-electron ΔSCF's in PySCF with bonds to F or Cl, and about 20% with bonds to O."], "lines": [{"line": "Si 2p", "atom": "Si2", "which": "the Si whose bonds the defect changes most, or one of several such, which is on or near a site of its own, 1.6 Å from the nearest part of the defect", "neighbours_in_r²SCAN": "1 H at 1.56 Å and 3 Ge at 2.38 Å", "against": "the line of Si in the perfect crystal", "note": "With the hole the lowest empty level lies only 0.12 eV in r²SCAN above the highest filled one, at this k-point, and the far atoms feel only part of the charge that they do of a hole in the perfect crystal (69% in r²SCAN). So some charge may have fallen towards that hole, or another final state may lie close by, and this shift is less sure.", "shift_eV": {"r²SCAN": 0.72, "HSE06": 0.81}, "no_value": {"PBEsol": "With the core hole, the far atoms feel about half of the usual charge or less, by a rough test of ours. So unless a filled defect level is only polarised, the valence band may have given the defect much of an electron, leaving a hole spread over the cell, whose energy this cell can't give."}, "agreement_between_methods": "The two methods agree on the sign. They span 0.09 eV, or 12% of their mean size.", "parts_in_r²SCAN_eV": {"initial_state": 0.72, "screening": 0.0}, "alignment_and_images_included_in_r²SCAN_eV": 0.2, "reference_sites_in_r²SCAN": [{"neighbours": "4 Ge at 2.40 Å", "Bader_charge_e": 0.35}]}, {"line": "Ge 2p", "atom": "Ge3", "which": "the Ge whose bonds the defect changes most, or one of several such, which is on or near a site of its own, 1.7 Å from the nearest part of the defect", "neighbours_in_r²SCAN": "1 H at 1.68 Å and 3 Si at 2.38 Å", "against": "the line of Ge in the perfect crystal", "no_value": {"r²SCAN": "With the core hole, the far atoms feel about half of the usual charge or less, by a rough test of ours. So unless a filled defect level is only polarised, the valence band may have given the defect much of an electron, leaving a hole spread over the cell, whose energy this cell can't give."}}], "structure_in_r²SCAN": {"shape": "One H lies between the sites, with 1 Si at 1.56 Å and 1 Ge at 1.68 Å. Of the host's other atoms, these have drawn apart: Ge–Si from 2.40 to 3.24 Å.", "largest_force_eV_per_Å": 0.03, "triplet_above_the_closed_shell_at_this_structure_and_k_point_eV": 0.83, "nearest_and_most_shifted_atoms": {"columns": "atom, x, y and z (Å from the defect's middle), and initial-state shift (eV; Ge 2p and Si 2p) from its own site in the perfect crystal, or for one of the defect's own atoms from its reference. The initial-state shifts of Ge are rough here, with the d shell frozen, which has moved them by up to 0.6 eV, or more than their size", "rows": ["H1 0.000 0.000 0.000 –", "Si2 0.903 -0.879 -0.923 +0.72", "Ge3 -0.972 0.997 0.942 +0.97", "Ge4 2.139 -2.109 0.700 +0.31", "Ge5 -0.721 -2.108 -2.159 +0.31", "Si6 -2.159 -0.689 2.136 +0.35", "Ge7 2.131 0.750 -2.153 +0.32", "Si8 0.716 2.182 2.134 +0.35", "Si9 -2.157 2.184 -0.748 +0.36", "Si10 0.681 -3.443 2.062 +0.28", "Ge11 -0.689 -2.049 3.462 +0.29", "Si12 -2.086 -3.443 -0.703 +0.27", "Si13 3.474 -0.652 2.064 +0.28", "Ge14 -3.484 -2.048 0.667 +0.29", "Ge15 2.077 0.715 3.463 +0.29", "Si16 -2.087 -0.652 -3.496 +0.28"]}, "primitive_cell_Å": ["2.7734 -2.7734 0.0000", "-2.7734 0.0000 -2.7734", "2.7734 2.7734 0.0000"], "supercell_matrix": [[3, 6, 3], [3, 0, 3], [3, 0, -3]], "nearest_image_Å": 16.6}, "run_times": ["r²SCAN relaxation in VASP, with core levels and a triplet's single point (217 atoms): 1,518 s on 16 vCPUs (AMD EPYC).", "r²SCAN relaxation of the perfect cell in VASP, with core levels (216 atoms): 697 s on 16 vCPUs (AMD EPYC).", "r²SCAN single point in VASP, and its Bader charges in critic2, 2 runs (216 to 217 atoms): 859 to 1,035 s each on 16 vCPUs (AMD EPYC).", "r²SCAN single points without a core hole and with each, in VASP, from a semilocal warm-up, 4 runs (216 to 217 atoms): 925 to 1,547 s each on 16 vCPUs (AMD EPYC, Intel Xeon).", "HSE06 single point without a core hole, in VASP, from a semilocal warm-up, 2 runs (216 to 217 atoms): 1,608 to 1,866 s each on 16 vCPUs (AMD EPYC, Intel Xeon).", "HSE06 single point with a core hole, in VASP, from a semilocal warm-up, 2 runs (216 to 217 atoms): 1,674 to 1,711 s each on 16 vCPUs (AMD EPYC).", "PBEsol single points without a core hole and with each, in VASP, from a semilocal warm-up, 2 runs (216 to 217 atoms): 514 to 597 s each on 16 vCPUs (AMD EPYC).", "PBEsol single point without a core hole, in VASP, from a semilocal warm-up (216 atoms): 227 s on 16 vCPUs (Intel Xeon)."]}